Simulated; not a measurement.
{"formula": "Sc2MgRh2", "space_group": "P4/mbm", "property": "orbital make-up of the electronic states", "method": {"name": "r²SCAN, with Löwdin's projections of the states", "program": "our DFT code", "known_error": "In our tests on 61 crystals, our DFT code and VASP agreed within 0.05 eV on a centre and 1 point on a share nine times in ten, but another choice of orbitals often changes a share by 10 to 60% of itself, and typically moves a centre by 0.1 eV, or by 0.3 for an early metal's d and 0.7 for a metal's p."}, "notes": ["Our DFT code projects the states on free atoms' orbitals, made orthogonal by Löwdin's method, and our own script averages over energy, so counts and shares are approximate.", "A shell's centre is the mean energy of the middle 80% of its filled states, over all its element's atoms, and its marks are the means around their 10% and 90% points. Its count includes its share of the bonds, so a formally empty shell has one too.", "Energies are from the Fermi level, and states are counted down to −12 eV, or −17 for Sc 3d. A shell may have gaps between its marks, so its centre is a mean and needn't be a level. Weight in a distant band can pull a mark far out, and the centre too.", "Densities of states are of both spins, and are converged to about 5%, except beside narrow peaks and in dips. Those at the Fermi level are averaged over about 0.1 eV, so beside a steep edge they take in its tail.", "The rest of the states lies in shells that aren't named, such as most elements' outer s, or in no orbital, as between the atoms. Most metals' empty p shells aren't projected on, so their neighbours' counts and shares take in part of that weight.", "The d shell of Sc is wide enough to take in part of the neighbours' states, so its weight in the filled states and at the Fermi level can be too high."], "structure": {"cell": {"a": 7.524, "c": 3.188}, "sites": [["Sc", "4g", 0.1521, 0.6521, 0], ["Mg", "2b", 0, 0, 0.5], ["Rh", "4h", 0.3541, 0.8541, 0.5]], "relaxed_in": "r²SCAN", "starting_structure": "a calculated one from the Alexandria database"}, "values": {"filled_shells": {"Sc 3d": {"electrons_per_atom": 1.8, "centre_eV": -2.38, "lower_mark_eV": -3.8, "upper_mark_eV": -0.4}, "Rh 4d": {"electrons_per_atom": 8.6, "centre_eV": -2.6, "lower_mark_eV": -3.7, "upper_mark_eV": -1.5}}, "states_at_the_fermi_level_per_eV_per_atom": 0.35, "mean_states_per_eV_per_atom_in_ranges_from_the_fermi_level": {"−1.5 to 0 eV": 0.45, "−0.3 to 0 eV": 0.44, "0 to 0.3 eV": 0.39, "0 to 1.5 eV": 0.64}, "shares_at_the_fermi_level_percent": {"Sc 3d": 43, "Rh 4d": 20, "the rest": 37}, "states_at_the_fermi_level_per_eV_per_atom_of_its_element": {"Sc 3d": 0.38, "Rh 4d": 0.18}}, "ground_state": {"method": "r²SCAN", "program": "our DFT code", "energy_above_hull_meV_per_atom": 95, "magnetic_order": "none"}, "notes_on_the_results": {"notes": ["Within 1.5 eV of the Fermi level the density of states, per eV and atom and averaged over about 0.1 eV, is highest (1.04) at +0.50 eV. It stays above half of that from +0.33 to +1.23 eV. Within 1.5 eV of the Fermi level it is lowest (0.35) at the Fermi level."]}, "run_times": {"this_property": ["Our DFT code, r²SCAN single point with density of states (10 atoms, 275 k-points, 1,701-point k-mesh for the density of states): 17 s on 16 vCPUs (AMD EPYC)."]}}